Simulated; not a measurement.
{"property": "capture of carriers at a defect's level", "host": "wurtzite AlN", "formula": "AlN", "space_group": "P6_3mc", "defect": "Zn on a site of Al next to a vacancy of Al", "symbol": "Zn_Al–v_Al", "level": "(-2/-3)", "series": ["Capture at the levels of Zn_Al–v_Al in wurtzite AlN", "Capture at the (-2/-3) level of Zn_Al in wurtzite AlN, alone and with a neighbouring defect", "Capture at the (-2/-3) level of v_Al in wurtzite AlN, alone and with a neighbouring defect"], "method": "Every value is calculated by DFT, and not measured, in our plane-wave PAW DFT code. Each is under its method's name: the screened hybrid HSE06; DD-r²SCAN, which is r²SCAN with a share of 1/ε∞ = 0.236 of unscreened exact exchange; the middle-range hybrid HISS; or plain r²SCAN, whose gap is too narrow. The cell has 160 sites, on r²SCAN's lattice, with one mean-value k-point and smooth cutoffs centred on 480 eV (HSE06 and HISS) and 510 eV (DD-r²SCAN and r²SCAN). Each charge's start came from a search of many sites, shapes and spins in r²SCAN and HSE06, on an earlier build. HSE06 relaxed those starts. To find two states that a downhill path joins, one charge's structure is then given the other charge and relaxed. Each method relaxed both states at those spins, and followed each along the line through the minima, with closed shells kept unpolarised. Lower electronic states were searched for at both minima's structures, and not at the other points. The points take a looser SCF tolerance than the default, which moved a test's energy by under 0.2 meV. Where the carrier leaves its orbital on the defect, the difference of the two curves is extended as a straight line. Levels have Kumagai and Oba's correction (Phys. Rev. B 89, 195205), and count from that method's own band edges. The ions beyond the cell are added, as a second vibration that a point charge displaces, to the relaxation energies, Huang–Rhys factors, light, barriers and cross-sections. Cross-sections follow Alkauskas, Yan and Van de Walle (Phys. Rev. B 90, 075202), on each method's anharmonic curves. All take HSE06's electron–phonon coupling with the bands within 26 meV of the edge, uncorrected for the cell's charge, and a point charge's Sommerfeld factor at HSE06's harmonic mean mass. That analysis is by our own code. There is no spin–orbit coupling, dispersion term, vibrational entropy or narrowing of the gap by vibrations.", "lab_check": {"result": "This kind missed most of the marks that were set before it was compared with measurements. Only its levels passed. The figures are HSE06's, mostly for Si, Ge and GaN, and no gate oxide or silicon nitride was checked.", "levels": "Passed in HSE06 and DD-r²SCAN, and missed in the other two. 55 of 57 were found, and missed by 0.13 eV on average (10% of the gap), and by up to 0.67. DD-r²SCAN's missed by 0.13, HISS's by 0.18 and r²SCAN's by 0.28. Differences within a host missed by 0.14 eV, which is 90% of their mean size, though those over 0.2 eV had the right sign in 93% of pairs. The only three in oxides (Ga₂O₃ and ZnO) were all about 0.4 eV too shallow (34 to 71% of their depth). HSE06's gaps of GaN and AlN are 8% too narrow, and the other hybrids' 5 to 16% too wide. Oxides' gaps may be further off.", "relaxation_energies": "Missed. 20 were too large by 0.17 eV on average (53% of the measured mean), as an offset and not a factor, and the other hybrids' were larger still. In GaN about 0.07 eV of that comes from how the measured ones are defined. Changes within a host were good to 28%, and those over 0.1 eV had the right sign in 96% of pairs. Ten phonon energies were 37% too low, largely as they leave out the ions beyond the cell.", "light": "Missed. All 16 energies were too low, by 0.45 eV on average (17%; DD-r²SCAN's missed by 12% and HISS's by 11%) and by up to 1.3 in ZnO, though changes over 0.2 eV within a host all had the right sign. Ten widths in GaN were within 11% on average, but their order was unreliable.", "cross_sections": "Missed badly. 30 of 44 got a value. The 16 that release under three times their relaxation energy were off by a median factor of 10, and by up to 10⁵. The other 14 were off by a median factor of about 6,000, and by up to 10¹⁰ or more, nearly all too low, as were all 7 at attractive centres.", "barriers": "Missed. The cross-sections' own had a value for only 11, which missed by 0.02 eV on average, or as much as their size. Of the 16 classical barriers on the curves, 8 were under 0.1 eV, and the rest were 0.12 to 2.3 eV. So a high barrier or a small cross-section here doesn't show that the real capture is slow."}, "known_error": "A random sample, of 69 levels of 25 defects, was repeated in HSE06 in a cell about twice as large, at one k-point. In gaps over 2 eV the levels moved by 0.3% of the gap on average, the relaxation energies by 1.5% of their mean and the barriers by 5% of theirs. In narrower gaps those were 1.3%, 7% and 27%, the last mostly in a few cases. Cross-sections typically moved under twofold, but at worst by over 10⁵ (in Ge). By the later, fuller set of those repeats, about one in nine distances between the minima, and one in seven Huang–Rhys factors, moved by 10% or more. Searching 26 crossings in all coordinates changed their barriers by about 20% of their mean, and lowered 5 by over 0.1 eV. In a small cell, VASP's HSE06 repeated 172 sums of the two relaxation energies to 0.3% of their mean in the wider gaps, and to 0.5% in the narrower. In one more it ended in another electronic state, and was 55% higher. A barrier that rests on an extended curve is rough. Searching 61 defects again, with three times the random moves, found a lower state at 7 of their 183 stable charges (4%).", "definitions": "Q is the mass-weighted distance along the straight line from the higher charge's minimum (x = 0) to the lower's (x = 1). A charge's relaxation energy is its energy at the other's structure above its own minimum. Its phonon energy is from the cell's curvature along Q about that minimum, and its Huang–Rhys factor counts the phonons in its relaxation. A barrier on the curves is the least classical energy at which the two states meet, with the carrier at its band's edge. Tunnelling or a crossing off the line can make a real activation energy far lower, and a repulsive centre's field adds to it. Marcus's is (released − λ)²/4λ, for the mean relaxation energy λ, where the two are within twofold. A capture is inverted if it releases more than the final charge's relaxation energy. Light's energies are vertical ones, between the level and that band's edge. They're given where they lie in the gap and both charges keep the carrier on the defect, and don't show that it glows. A width is at half height, for a Gaussian. It takes one vibration along the line for all those in the cell, and so is narrower than they would give wherever soft and stiff ones both take part. A cross-section is for direct capture by many phonons alone, into one final structure, and is the coefficient over √(3kT/m), with the density-of-states mass. It leaves out capture through excited or hydrogen-like states, other vibrations, Auger capture and light, so a real one can be far larger. The carrier is taken to be in its band, though many oxides trap holes by themselves. A host's atom between the sites, with an empty site beside it, has sometimes just swung aside by about 1 Å, with its bonds whole. A small v is a vacancy.", "notes_with_values_in_HSE06_unless_they_name_another_method": ["Some of these results are doubtful; see the notes after them."], "band_gap_eV": {"HSE06": 5.59, "DD-r²SCAN": 6.65, "HISS": 6.62, "r²SCAN": 4.91}, "level_above_valence_band_eV": {"HSE06": 2.95, "DD-r²SCAN": 3.53, "HISS": 3.47, "r²SCAN": 2.46}, "distance_between_the_minima_u½Å": {"HSE06": 1.11, "DD-r²SCAN": 1.14, "HISS": 1.16, "r²SCAN": 0.99}, "longest_move_of_an_atom_Å": {"HSE06": 0.12, "DD-r²SCAN": 0.12, "HISS": 0.13, "r²SCAN": 0.1}, "part_of_each_relaxation_energy_from_ions_beyond_the_cell_eV": 0.2, "states": [{"charge": -2, "net_spin_μB": 2, "structure_in_HSE06": "One Zn lies on a 4-fold site of Al, with 4 N at 1.96 to 2.05 Å. A 4-fold site of Al is empty, 3.08 Å from the Zn.", "relaxation_energy_eV": {"HSE06": 0.69, "DD-r²SCAN": 0.79, "HISS": 0.86, "r²SCAN": 0.52}, "phonon_energy_meV": {"HSE06": 59, "DD-r²SCAN": 61, "HISS": 63, "r²SCAN": 57}, "Huang_Rhys_factor": {"HSE06": 10.0, "DD-r²SCAN": 11.0, "HISS": 12.0, "r²SCAN": 7.5}}, {"charge": -3, "net_spin_μB": 1, "structure_in_HSE06": "One Zn lies on a 4-fold site of Al, with 4 N at 1.96 to 2.09 Å. A 4-fold site of Al is empty, 3.05 Å from the Zn.", "relaxation_energy_eV": {"HSE06": 0.78, "DD-r²SCAN": 0.85, "HISS": 0.9, "r²SCAN": 0.64}, "phonon_energy_meV": {"HSE06": 65, "DD-r²SCAN": 67, "HISS": 68, "r²SCAN": 66}, "Huang_Rhys_factor": {"HSE06": 11.0, "DD-r²SCAN": 12.0, "HISS": 12.0, "r²SCAN": 8.5}}], "electron_capture": {"reaction": "Zn_Al–v_Al(-2) + e⁻ → Zn_Al–v_Al(-3)", "centre": "repulsive", "energy_released_eV": {"HSE06": 2.64, "DD-r²SCAN": 3.12, "HISS": 3.14, "r²SCAN": 2.44}, "barrier_rests_on_an_extended_curve_in": "HSE06, DD-r²SCAN, HISS and r²SCAN", "barrier_on_the_curves_eV": {"r²SCAN": "1.2 to 2.0, by where the extension begins"}, "Marcus's_barrier_eV": {"HSE06": 1.23, "DD-r²SCAN": 1.61, "HISS": 1.46, "r²SCAN": 1.49}, "emitted_light_eV": {"HSE06": 1.86, "DD-r²SCAN": 2.27, "HISS": 2.24, "r²SCAN": 1.8}, "its_width_at_0_K_eV": {"HSE06": 0.57, "DD-r²SCAN": 0.59, "HISS": 0.61, "r²SCAN": 0.51}, "absorbed_light_that_frees_the_carrier_eV": {"HSE06": 3.33, "DD-r²SCAN": 3.91, "HISS": 4.0, "r²SCAN": 2.97}, "doubts_on_the_cross_section": "In HSE06 the capture releases over three times its relaxation energy, where one vibration gives far too little, and other routes usually take over. The coupling along the line is very weak, as it is where symmetry forbids it, so other vibrations, or a band just past the edge, may carry the capture.", "direct_multiphonon_cross_section_at_300_K_cm²": {"HSE06": "under 1e-24", "DD-r²SCAN": "under 1e-24", "HISS": "under 1e-24"}, "in_HSE06": {"coupling_eV_per_u½Å": 0.001, "coupling_taken_at": "Zn_Al–v_Al(-3)", "Sommerfeld_factor_at_300_K": 0.00012}}, "hole_capture": {"reaction": "Zn_Al–v_Al(-3) + h⁺ → Zn_Al–v_Al(-2)", "centre": "attractive", "energy_released_eV": {"HSE06": 2.95, "DD-r²SCAN": 3.53, "HISS": 3.47, "r²SCAN": 2.46}, "barrier_rests_on_an_extended_curve_in": "HSE06, DD-r²SCAN and HISS", "barrier_on_the_curves_eV": {"HSE06": "over 2.5", "DD-r²SCAN": "over 2.5", "r²SCAN": "not found, as too few points count"}, "Marcus's_barrier_eV": {"HSE06": 1.66, "DD-r²SCAN": 2.22, "HISS": 1.91, "r²SCAN": 1.52}, "emitted_light_eV": {"HSE06": 2.26, "DD-r²SCAN": 2.73, "HISS": 2.61, "r²SCAN": 1.94}, "its_width_at_0_K_eV": {"HSE06": 0.49, "DD-r²SCAN": 0.55, "HISS": 0.59, "r²SCAN": 0.43}, "absorbed_light_that_frees_the_carrier_eV": {"HSE06": 3.74, "DD-r²SCAN": 4.38, "HISS": 4.37, "r²SCAN": 3.1}, "doubts_on_the_cross_section": "In HSE06 the capture releases over three times its relaxation energy, where one vibration gives far too little, and other routes usually take over. An attractive centre often captures much faster through its hydrogen-like states.", "direct_multiphonon_cross_section_at_300_K_cm²": {"HSE06": 1.9e-24, "DD-r²SCAN": "under 1e-24", "HISS": "under 1e-24"}, "in_HSE06": {"coupling_eV_per_u½Å": 0.048, "coupling_taken_at": "Zn_Al–v_Al(-2)", "Sommerfeld_factor_at_300_K": 47.0, "coefficient_at_300_K_cm³_per_s": 1.8e-17, "cross_section_cm²": {"150 K": 1.7e-24, "450 K": 6e-24}, "its_activation_energy_near_300_K_eV": 0.04}}, "agreement_between_methods": {"the_level_lies": {"in the gap's upper half": "HSE06, DD-r²SCAN, HISS and r²SCAN"}, "the_lower_barrier_on_the_curves_is": {"the electron's": "HSE06, DD-r²SCAN and HISS"}, "the_electron's_capture_is": {"inverted": "HSE06, DD-r²SCAN, HISS and r²SCAN"}, "the_hole's_capture_is": {"inverted": "HSE06, DD-r²SCAN, HISS and r²SCAN"}, "range_of_λ_among_the_hybrids_as_percent_of_its_mean": 17}, "atoms_in_HSE06": {"orbital_that_takes_the_carrier": "By Löwdin's projections at x = 0.5 and one k-point, which can make like atoms differ, it has 67% on N7 (mostly p) and 6% on N4 (mostly p), and 1% on the half of the atoms that is furthest from the defect.", "bonds_and_near_distances_that_change_most_Å_from_-2_to_-3": ["Al3–N7 1.881 → 1.792", "N7–Al2 1.875 → 1.790", "Al1–N7 1.875 → 1.790", "N6–N4 3.415 → 3.460", "N10–Al1 1.879 → 1.920", "N6–N1 3.338 → 3.379", "Al2–N9 1.878 → 1.918", "Al3–N8 1.865 → 1.904", "N4–N1 3.334 → 3.370"], "shortest_distances_between_a_vacancy's_neighbours_Å": ["N–N 3.33 → 3.37 (3.07 in the perfect crystal)", "N–N 3.34 → 3.38 (3.07 in the perfect crystal)", "N–N 3.42 → 3.46 (3.11 in the perfect crystal)", "N–N 3.47 → 3.47 (3.11 in the perfect crystal)", "N–N 3.48 → 3.49 (3.11 in the perfect crystal)", "N–N 3.53 → 3.50 (3.07 in the perfect crystal)"], "columns": "atom | place at x = 0, in Å from the defect's middle | move to x = 1, in Å | moments at x = 0 and 1, in μB | Bader charges likewise", "nearest_atoms": ["Zn1 | 0.79 0.46 1.24 | 0.00 0.00 -0.04 | 0.03 0.03 | 1.11 1.12", "N1 | -0.87 -0.51 0.88 | -0.01 -0.01 0.02 | 0.70 0.71 | -1.63 -1.63", "N4 | -2.48 0.54 -1.85 | -0.03 0.00 0.00 | 0.06 0.03 | -2.37 -2.40", "N6 | -0.77 -2.42 -1.85 | -0.02 -0.04 -0.01 | 0.05 0.02 | -2.38 -2.40", "N7 | 1.00 0.58 -1.91 | -0.04 -0.02 0.04 | 0.71 0.01 | -1.77 -2.41", "Al1 | 2.35 -0.51 -1.21 | -0.06 0.06 -0.03 | 0.03 0.00 | 2.48 2.48", "Al2 | 0.74 2.30 -1.21 | 0.03 -0.08 -0.03 | 0.03 0.00 | 2.48 2.48", "N8 | -0.79 -0.46 -4.32 | 0.01 0.00 0.00 | 0.01 0.00 | -2.48 -2.49", "Al3 | 0.75 0.43 -3.77 | 0.01 0.01 0.12 | 0.03 0.00 | 2.48 2.48", "N9 | -0.80 3.15 -1.84 | 0.01 0.00 0.00 | 0.00 0.00 | -2.49 -2.49"]}, "curves_in_HSE06": {"columns": "x | Q in u½Å | the cell's energy in eV above its own minimum, of Zn_Al–v_Al(-2) | of Zn_Al–v_Al(-3). Brackets mark a point that the curve leaves out, as one charge's electrons are changing their state there or before it, and a dash one that wasn't obtained.", "points": ["-2.32 | -2.58 | 2.585 | –", "-1.68 | -1.86 | 1.389 | –", "-1.08 | -1.20 | 0.593 | –", "-0.52 | -0.58 | 0.139 | (1.185)", "0.00 | 0.00 | 0.000 | 0.584", "0.25 | 0.28 | 0.032 | 0.336", "0.50 | 0.56 | 0.128 | 0.152", "0.75 | 0.83 | 0.285 | 0.039", "1.00 | 1.11 | 0.491 | 0.000", "1.48 | 1.64 | (0.838) | 0.148", "1.96 | 2.18 | – | 0.611", "2.43 | 2.71 | – | 1.411", "2.92 | 3.25 | – | 2.613"]}, "host_crystal": {"primitive_cell_Å": ["3.1071 0.0000 0.0000", "-1.5536 2.6908 0.0000", "0.0000 0.0000 4.9789"], "supercell_matrix": [[-4, 0, 0], [1, -2, 2], [2, 5, 0]], "nearest_image_Å": 12.4, "means_over_directions_in_r²SCAN": {"optical_permittivity": 4.24, "static_permittivity": 8.23, "mean_longitudinal_optical_phonon_meV": 113}, "masses_of_one_band_and_valley_in_HSE06": {"electron": {"density_of_states": 0.3, "harmonic_mean": 0.3}, "hole": {"density_of_states": 1.6, "harmonic_mean": 0.64}}}, "notes_on_the_results": {"notes_with_values_in_HSE06_unless_they_name_another_method": ["This Zn_Al–v_Al(-3) lies 0.02 eV above the lowest that was found at that charge. The level between the two charges' lowest states is at 2.93 eV from the valence band's edge.", "In the search for starts this pair at -2 and -3 lay above its separated parts at every Fermi level, so there it isn't bound, and would last only while they can't move.", "In r²SCAN the range of the electron's barrier includes an extension from a point at which two orbitals seem to mix, which tends to be too high."]}, "run_times": ["HSE06 relaxation and search for lower electronic states in our DFT code, 3 runs (159 atoms): 19 to 22 s each on one H100.", "HSE06 in our DFT code: both charges' relaxations, the points of both curves, and the searches for lower electronic states (159 atoms): 132 s on one H100.", "HSE06 relaxation of the perfect supercell, and band edges in the primitive cell, in our DFT code (160 atoms): 16 s on one H200.", "HSE06 electron–phonon couplings with the band edges in our DFT code (159 atoms): 112 s on one H100.", "DD-r²SCAN in our DFT code: both charges' relaxations, the points of both curves, and the searches for lower electronic states (159 atoms): 178 s on one H100.", "DD-r²SCAN relaxation of the perfect supercell, and band edges in the primitive cell, in our DFT code (160 atoms): 17 s on one H200.", "HISS in our DFT code: both charges' relaxations, the points of both curves, and the searches for lower electronic states (159 atoms): 191 s on one H100.", "HISS relaxation of the perfect supercell, and band edges in the primitive cell, in our DFT code (160 atoms): 34 s on one H200.", "r²SCAN in our DFT code: both charges' relaxations, the points of both curves, and the searches for lower electronic states (159 atoms): 696 s on 32 vCPUs (AMD EPYC 9755).", "r²SCAN relaxation of the perfect supercell, and band edges in the primitive cell, in our DFT code (160 atoms): 12 s on one H200."]}